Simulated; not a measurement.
{"material": "amorphous Sn₄₈In₃₈Ge₁₄ oxide", "family": "amorphous oxide semiconductors", "design": {"base": "Sn", "second": "In", "second_percent": 38, "third": "Ge", "third_percent": 14, "fourth": null, "fourth_percent": 0}, "nominal_atomic_percent": {"Ge": 4.98, "In": 13.52, "O": 64.41, "Sn": 17.08}, "method": "One cell of this glass, which learned potentials quenched from the melt and DFT then relaxed. One cell's values scatter about the glass's. Springs kept the hot anions from pairing. So fast a quench leaves more disorder than a real glass has, and the composition may really crystallise or unmix. VASP then calculated the cells in r²SCAN+rVV10 at one k-point, without spin. A cell counts as relaxed if no force is over 0.15 eV/Å. A learned potential proposes how the ions follow a strain or a field, and directions in which it slides are pinned. That can leave one cell's modulus a fifth too high. The moduli are Voigt's averages, an upper bound. Neighbours are counted within 1.32 times the cation's usual distance to its three nearest anions, and their means are over the cations. The mean bond length averages each kind of bond's median. The formation energy is from the elements' crystals and molecules, whose runs had their own cutoff and k-meshes, with no correction. The electrons' responses are plain r²SCAN's. The spectrum is of independent electrons on a finer mesh, with the empty bands raised by HSE06's shift. Tauc's line is fitted where α is 30,000 to 200,000 per cm, and no gap is given where it ends well below the cells' lowest transitions. The index is at 633 nm, from ε∞ in a finite field, with that spectrum's dispersion.", "check_against_measurements": {"summary": "Against measurements on dense films and bulk glasses of oxides and oxynitrides, this method's mean error, and its root-mean-square error in a change, were: density 1% low and 5% (45 cases); Young's modulus 18% low and 21% (29 cases); index 1% high and 3% (34 cases); dielectric constant κ 3% low and 37% (76 cases); Tauc gap 13% low and 23% (31 cases, and 1 with no value). Over amorphous materials of all sorts, they were 1% high and 2% for 50 bond lengths, and 1% high and 13% for 53 coordination numbers. No formation energy or thermal conductivity was compared.", "properties": {"density": {"bar": "met", "least_change_taken_as_resolved": "12%"}, "Young's modulus": {"bar": "missed, with an error in a change of 21% (23% among films), against a bar of 11% and 64% for predicting no change", "least_change_taken_as_resolved": "26%"}, "refractive index": {"bar": "missed, with an error in a change of 4.1% among films, against a bar of 3.5% and 19% for predicting no change", "least_change_taken_as_resolved": "7%"}, "dielectric constant κ": {"bar": "missed, with an error in a change of 37% (45% among films), against a bar of 15% and 90% for predicting no change", "least_change_taken_as_resolved": "57%"}, "mean bond length": {"bar": "missed, with an error in a change of 2.7% among films, against a bar of 2% and 22% for predicting no change", "least_change_taken_as_resolved": "4%"}, "mean coordination number": {"bar": "missed, with an error in a change of 13% (15% among films), against a bar of 10% and 69% for predicting no change", "least_change_taken_as_resolved": "17%"}}}, "atoms_in_the_cell": {"Ge": 5, "In": 12, "O": 62, "Sn": 17}, "density_g_per_cm3": 6.364, "youngs_modulus_gpa": 102.664, "mean_coordination": 5.529, "mean_bond_length_angstrom": 2.059, "formation_energy_ev_per_atom": -1.752, "bulk_modulus_gpa": 112.501, "shear_modulus_gpa": 38.083, "failures": [], "structure_from_the_learned_potential": {"cubic_cell_side_angstrom": 10.759, "positions_angstrom": {"Ge": [[8.103, 0.412, 6.972], [0.751, 5.652, 2.016], [0.184, 0.453, 2.157], [9.279, 2.583, 4.168], [5.527, 0.669, 3.323]], "In": [[8.686, 7.944, 8.65], [8.474, 10.038, 3.732], [0.44, 9.513, 6.612], [10.408, 10.537, 9.793], [5.285, 4.203, 8.262], [0.773, 6.453, 8.64], [3.302, 9.703, 1.459], [0.425, 8.311, 3.52], [7.938, 6.157, 3.721], [10.51, 2.295, 7.411], [8.834, 4.822, 10.742], [6.437, 8.469, 6.421]], "O": [[5.022, 3.587, 1.013], [0.447, 6.097, 3.751], [9.04, 1.799, 5.737], [1.632, 2.645, 6.428], [7.196, 6.911, 7.6], [6.45, 7.516, 4.455], [6.584, 4.292, 6.351], [4.637, 5.725, 9.782], [3.969, 2.879, 9.282], [5.937, 5.056, 3.591], [8.891, 7.952, 3.167], [1.29, 2.006, 8.867], [8.367, 3.924, 3.465], [9.407, 5.923, 9.088], [0.225, 7.244, 1.504], [9.69, 2.992, 9.617], [3.816, 8.795, 3.34], [1.406, 9.855, 2.415], [1.611, 4.953, 9.922], [10.005, 8.528, 10.171], [2.558, 3.029, 0.744], [7.273, 4.177, 9.06], [10.197, 9.587, 4.813], [0.106, 3.407, 4.443], [9.673, 9.901, 1.828], [1.193, 9.944, 8.557], [5.383, 9.338, 0.769], [8.205, 6.104, 1.481], [3.635, 6.025, 4.568], [1.284, 1.715, 2.738], [7.447, 10.225, 5.637], [4.333, 5.461, 6.913], [3.534, 10.74, 7.456], [4.497, 2.81, 6.736], [5.959, 1.2, 10.247], [10.634, 4.328, 1.221], [9.808, 0.269, 7.612], [2.524, 7.608, 8.141], [4.965, 6.473, 1.509], [7.392, 8.114, 10.487], [1.442, 5.649, 6.679], [0.246, 1.128, 0.49], [4.405, 8.421, 6.161], [2.472, 5.621, 1.942], [6.301, 2.21, 3.619], [10.356, 7.771, 7.409], [7.802, 3.164, 0.809], [9.883, 4.199, 7.065], [8.939, 5.977, 5.535], [3.51, 3.281, 4.07], [7.473, 9.707, 8.072], [1.868, 8.331, 5.365], [1.81, 0.271, 5.267], [3.084, 8.208, 10.699], [4.672, 0.443, 4.816], [7.425, 1.75, 7.841], [5.141, 8.848, 8.952], [6.7, 10.293, 2.811], [4.25, 0.841, 2.081], [9.443, 1.217, 3.09], [3.147, 0.196, 10.419], [8.373, 0.303, 10.245]], "Sn": [[4.827, 7.054, 3.387], [7.743, 2.181, 9.774], [1.977, 2.151, 4.494], [0.799, 3.031, 10.554], [4.17, 1.817, 0.284], [3.093, 9.417, 8.981], [6.58, 3.624, 2.313], [4.781, 4.242, 5.28], [3.046, 6.862, 6.35], [5.078, 7.556, 10.587], [3.029, 1.898, 7.73], [3.429, 4.871, 0.388], [3.361, 9.801, 5.149], [9.059, 8.004, 1.132], [8.107, 5.127, 7.305], [6.59, 10.022, 10.032], [10.757, 5.151, 5.477]]}}, "structure_relaxed_by_dft": {"cubic_cell_side_angstrom": 10.742, "positions_angstrom": {"Ge": [[8.086, 0.427, 6.943], [0.749, 5.633, 2.024], [0.174, 0.457, 2.153], [9.262, 2.581, 4.16], [5.524, 0.688, 3.323]], "In": [[8.67, 7.935, 8.625], [8.458, 10.012, 3.722], [0.436, 9.515, 6.6], [10.392, 10.511, 9.788], [5.274, 4.185, 8.249], [0.769, 6.473, 8.655], [3.296, 9.684, 1.464], [0.452, 8.29, 3.535], [7.923, 6.166, 3.721], [10.496, 2.289, 7.417], [8.82, 4.814, 10.722], [6.417, 8.468, 6.414]], "O": [[5.023, 3.587, 1.011], [0.457, 6.086, 3.761], [9.014, 1.79, 5.727], [1.627, 2.645, 6.417], [7.166, 6.902, 7.588], [6.436, 7.539, 4.435], [6.587, 4.282, 6.317], [4.627, 5.709, 9.761], [3.967, 2.86, 9.264], [5.926, 5.066, 3.582], [8.894, 7.944, 3.166], [1.303, 2.009, 8.857], [8.359, 3.935, 3.461], [9.391, 5.91, 9.059], [0.233, 7.227, 1.501], [9.674, 2.978, 9.591], [3.799, 8.778, 3.341], [1.392, 9.832, 2.401], [1.608, 4.955, 9.922], [10.019, 8.486, 10.14], [2.558, 3.024, 0.747], [7.252, 4.17, 9.05], [10.198, 9.607, 4.79], [0.107, 3.408, 4.435], [9.635, 9.898, 1.775], [1.194, 9.931, 8.543], [5.38, 9.308, 0.784], [8.189, 6.102, 1.473], [3.619, 6.002, 4.566], [1.283, 1.719, 2.728], [7.436, 10.204, 5.612], [4.313, 5.424, 6.906], [3.531, 10.706, 7.429], [4.501, 2.777, 6.713], [5.946, 1.195, 10.24], [10.609, 4.31, 1.226], [9.787, 0.268, 7.607], [2.526, 7.589, 8.139], [4.946, 6.453, 1.502], [7.391, 8.103, 10.47], [1.421, 5.638, 6.696], [0.251, 1.132, 0.483], [4.39, 8.387, 6.163], [2.475, 5.604, 1.96], [6.259, 2.251, 3.642], [10.337, 7.768, 7.385], [7.798, 3.148, 0.814], [9.836, 4.169, 7.032], [8.922, 5.992, 5.532], [3.51, 3.272, 4.056], [7.455, 9.699, 8.055], [1.859, 8.31, 5.362], [1.822, 0.281, 5.254], [3.076, 8.181, 10.688], [4.712, 0.401, 4.829], [7.393, 1.752, 7.831], [5.134, 8.836, 8.936], [6.727, 10.352, 2.75], [4.234, 0.846, 2.09], [9.421, 1.217, 3.074], [3.157, 0.183, 10.403], [8.359, 0.3, 10.224]], "Sn": [[4.807, 7.033, 3.384], [7.726, 2.175, 9.762], [1.964, 2.164, 4.48], [0.801, 3.028, 10.541], [4.159, 1.815, 0.293], [3.086, 9.396, 8.969], [6.579, 3.636, 2.308], [4.791, 4.213, 5.265], [3.036, 6.83, 6.349], [5.072, 7.538, 10.564], [3.029, 1.885, 7.71], [3.429, 4.868, 0.401], [3.362, 9.782, 5.162], [9.065, 7.993, 1.126], [8.087, 5.125, 7.295], [6.581, 10.004, 10.023], [10.73, 5.148, 5.481]]}}, "run_times": ["melt and quench on the learned potential PET-MAD-S 1.6 (with VASP's single points, to correct its pressure), 6 runs (96 to 104 atoms): 3,172 to 5,656 s each on 16 vCPUs (AMD EPYC).", "r²SCAN+rVV10 relaxation in VASP, 6 runs (96 to 104 atoms): 998 to 4,001 s each on 16 vCPUs (AMD EPYC).", "r²SCAN response to a field in VASP, 4 runs (101 to 104 atoms): 1,519 to 3,379 s each on 16 vCPUs (AMD EPYC, Intel Xeon).", "r²SCAN+rVV10 force constants in VASP, 4 runs (101 to 104 atoms): 1,543 to 2,937 s each on 16 vCPUs (AMD EPYC).", "r²SCAN+rVV10 elastic constants in VASP, 6 runs (96 to 104 atoms): 2,434 to 5,927 s each on 16 vCPUs (AMD EPYC, Intel Xeon).", "HSE06 levels in VASP, 4 runs (101 to 104 atoms): 253 to 790 s each on 16 vCPUs (AMD EPYC, Intel Xeon).", "r²SCAN optical spectrum in VASP, 4 runs (101 to 104 atoms): 1,381 to 2,230 s each on 16 vCPUs (AMD EPYC)."]}